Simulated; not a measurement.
{"formula": "Fr2KScCl6", "space_group": "Fm-3m", "property": "band gap", "method": {"name": "HSE06, without phonons or spin–orbit coupling, but for the values that name the coupling", "program": "dft"}, "notes": ["The change that spin–orbit coupling makes to the gap is from HSE06 made self-consistent with it.", "The remaining notes are on the crystal's structure and ground state.", "Nearly all the compounds of Fr from which the hull is built are copies of like elements' compounds, so a missing competing phase is likelier than usual."], "structure": {"cell": {"a": 10.854}, "sites": [["Fr", "8c", 0.25, 0.25, 0.25], ["K", "4a", 0, 0, 0], ["Sc", "4b", 0.5, 0.5, 0.5], ["Cl", "24e", 0.2714, 0, 0]], "relaxed_in": "r²SCAN+rVV10", "starting_structure": "a guess, made by putting other elements into another crystal's structure, with its cell estimated from like compounds, by learned potentials and a fit to DFT's volumes"}, "values": {"band_gap_eV": 5.69, "gap_type": "indirect, but nearly direct", "valence_top_at": "Γ", "conduction_bottom_at": "X", "least_direct_gap_eV": 5.7, "least_direct_gap_at": "X", "band_gap_with_spin_orbit_eV": 5.67, "least_direct_gap_with_spin_orbit_eV": 5.69}, "ground_state": {"method": "r²SCAN+rVV10", "program": "dft", "energy_above_hull_meV_per_atom": 0, "band_gap_eV": 4.54, "band_gap_with_spin_orbit_eV": 4.52, "magnetic_order": "none"}, "notes_on_the_results": {"on_the_method": {"known_error": "In our tests on ten ionic halides to which it gave 4 to 6 eV, HSE06 was 1.1 to 2.6 eV narrower than the measured band gap."}}, "run_times": {"this_property": ["HSE06 single point with band energies (10 atoms, 16 k-points, bands at 2 k-points): 11 s on 16 vCPUs (Intel Xeon).", "HSE06 single point (10 atoms, 16 k-points): 12 s on 16 vCPUs (Intel Xeon).", "HSE06+SOC single point (10 atoms, 16 k-points): 3.1 min on 32 vCPUs (Intel Xeon).", "Together these used 1.8 vCPU-hours."]}}